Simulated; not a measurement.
{"formula": "FeSc(AsO4)2", "space_group": "I-4m2", "property": "electric field gradients and quadrupole couplings", "method": {"name": "r²SCAN+U (U = 2.5 eV on Fe)", "program": "dft", "known_error": "In our tests on 74 crystals, none a known magnet or with a U, 83 quadrupole couplings lay typically 10% from the measured ones, but small ones can be far off, and in four salts with nearly degenerate d orbitals Fe's Mössbauer splittings were mostly 1.6 to 3 times too large."}, "notes": ["The gradients are for atoms at rest. Vzz is the tensor's principal value of largest size. A coupling is the size of eQVzz/h, for the isotope's tabulated quadrupole moment Q (Stone, IAEA, INDC(NDS)-0833, 2021). A site's number counts its element's sites in the structure's order.", "The gradients are those of the magnetic state, whose order, uneven filling of the orbitals or slight distortion can give a site a gradient or an asymmetry that the structure's symmetry forbids. Where it makes a site's atoms differ, the largest is given. An NQR line leaves out the hyperfine field of that order, which would split it.", "The remaining notes are on the crystal's structure and ground state.", "In our tests on oxides, the gap in r²SCAN with a U missed measured ones by 0.5 eV on average, and was about as often too wide as too narrow.", "r²SCAN+U can choose the wrong magnetic order, or give one to a crystal that really has none."], "values": {"sites": {"Fe": {"Vzz_1e21_V_per_m2": 2.01, "asymmetry": 0.01}, "Sc": {"Vzz_1e21_V_per_m2": 2.83, "asymmetry": 0.0, "isotope": "45Sc", "quadrupole_coupling_size_MHz": 15.0, "highest_NQR_line_MHz": 3.22}, "As1": {"Vzz_1e21_V_per_m2": -4.19, "asymmetry": 0.0, "Vzz_axis": "along c", "isotope": "75As", "quadrupole_coupling_size_MHz": 31.5, "highest_NQR_line_MHz": 15.8}, "As2": {"Vzz_1e21_V_per_m2": -2.83, "asymmetry": 0.01, "Vzz_axis": "along c", "isotope": "75As", "quadrupole_coupling_size_MHz": 21.3, "highest_NQR_line_MHz": 10.6}, "O1": {"Vzz_1e21_V_per_m2": 12.3, "asymmetry": 0.35, "isotope": "17O", "quadrupole_coupling_size_MHz": 7.63, "highest_NQR_line_MHz": 2.24}, "O2": {"Vzz_1e21_V_per_m2": 13.6, "asymmetry": 0.3, "isotope": "17O", "quadrupole_coupling_size_MHz": 8.39, "highest_NQR_line_MHz": 2.47}}}, "structure": {"cell": {"a": 6.626, "c": 6.107}, "sites": [["Fe", "2a", 0, 0, 0], ["Sc", "2c", 0, 0.5, 0.25], ["As", "2b", 0, 0, 0.5], ["As", "2d", 0, 0.5, 0.75], ["O", "8i", 0.1871, 0, 0.6855], ["O", "8i", 0.3095, 0, 0.0656]], "relaxed_in": "r²SCAN+U (U = 2.5 eV on Fe)", "starting_structure": "a calculated one from the Alexandria database"}, "ground_state": {"method": "r²SCAN+U", "program": "dft", "energy_above_hull_meV_per_atom": 54, "magnetic_order": "antiferromagnetic"}, "notes_on_the_results": {"notes": ["By Löwdin's projections, As1's p orbital along the axis of Vzz holds 0.66 electrons, and the two across it 0.68 each on average; As2's p orbital along the axis of Vzz holds 0.65 electrons, and the two across it 0.68 each on average. These counts move charge from anions to cations, so they compare only between sites with like neighbours, and to about 0.03 electron. In our tests an imbalance of under 0.2 electron followed the gradient poorly."]}, "run_times": {"this_property": ["r²SCAN+U single point with electric field gradients (24 atoms, 128 k-points, spin-polarised): 33 s on 16 vCPUs (AMD EPYC).", "r²SCAN+U single point (24 atoms, 128 k-points, spin-polarised): 48 s on 16 vCPUs (AMD EPYC).", "Together these used 22 vCPU-minutes."]}}